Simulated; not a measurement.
{"formula": "CrTiSe4", "space_group": "P2/m", "property": "band gap", "method": {"name": "HSE06, without phonons or spin–orbit coupling", "program": "dft", "known_error": "In our tests HSE06 left no gap in two magnets that are measured to have one of about 1 eV or more."}, "notes": ["The calculation keeps the crystal's symmetry, so it could miss a gap that needs orbitals or charges to order, or atoms to pair.", "The remaining notes are on the crystal's structure and ground state.", "Without a U, r²SCAN+rVV10 can turn an insulating sulfide or selenide with moments into a metal, as r²SCAN did GaV₄S₈ in our tests, though most such metals had no gap in HSE06 either.", "r²SCAN+rVV10 can give a metal moments that are too large, or that the real one lacks, and can choose the wrong order."], "values": {"band_gap_eV": 0.0}, "structure": {"cell": {"a": 5.997, "b": 3.54, "c": 5.967, "beta": 90.39}, "sites": [["Cr", "1a", 0, 0, 0], ["Ti", "1e", 0.5, 0.5, 0], ["Se", "2m", 0.3309, 0, 0.7446], ["Se", "2n", 0.1615, 0.5, 0.2491]], "relaxed_in": "r²SCAN+rVV10", "starting_structure": "a calculated one, made by putting other elements into a structure from the Materials Project or the Crystallography Open Database and relaxing it with the learned potential PET-OMat"}, "ground_state": {"method": "r²SCAN+rVV10", "program": "dft", "energy_above_hull_meV_per_atom": 25, "band_gap_eV": 0.0, "magnetic_order": "ferromagnetic"}, "notes_on_the_results": {"notes": ["Neither spin has a gap at the Fermi level in HSE06."]}, "run_times": {"this_property": ["HSE06 single point with band energies, 2 runs (6 atoms, 128 k-points, bands at 8 k-points, spin-polarised): 4.0 to 4.8 min each on 16 vCPUs (AMD EPYC).", "PBEsol+U single point, 6 runs (6 atoms, 24 k-points, spin-polarised): 7 to 9 s each on 4 vCPUs (AMD EPYC), summing to 49 s.", "PBEsol+U search for the lowest filling of the orbitals (6 atoms, 24 k-points, spin-polarised, light settings): 5 s on 4 vCPUs (AMD EPYC).", "Together these used 2.4 vCPU-hours."]}}